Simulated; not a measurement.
{"formula": "CaTaSbO6", "space_group": "P-31c", "property": "effective masses", "method": {"name": "r²SCAN without spin–orbit coupling or phonons, as the bare bands' conductivity masses, averaged over each edge's carriers at 300 K", "program": "The DFT code and BoltzTraP2 26.3.1", "known_error": "We have no test on bands as narrow as its holes', whose masses depend strongly on the functional, and whose real carriers often hop as small polarons, while in our tests the electrons' masses of 12 semiconductors were 8% off HSE06's."}, "notes": ["A carrier's mass is the harmonic mean over directions.", "The distance to the next band is the least at one k-point, among the states within 0.1 eV of the edge.", "Coordinates of k are in the reciprocal axes of the conventional cell.", "The remaining notes are on the crystal's structure and ground state.", "In a wide-gap oxide of Ti, V, Nb, Ta, Mo or W, the gap in r²SCAN is typically 0 to 15% below the measured edge of absorption, by our tests."], "values": {"electron_mass_mₑ": 0.9, "electron_masses_by_direction_mₑ": {"in the ab plane": 0.61, "along c": 15}, "electron_density_of_states_mass_mₑ": 1.6, "effective_density_of_conduction_states_at_300_K_per_cm3": 4.9e+19, "conduction_bottom_at": "Γ", "distance_to_the_next_conduction_band_eV": 0.0, "hole_mass_mₑ": 6.9, "hole_masses_by_direction_mₑ": {"in the ab plane": 8.1, "along c": 5.4}, "hole_density_of_states_mass_mₑ": 18, "effective_density_of_valence_states_at_300_K_per_cm3": 1.9e+21, "valence_top_at": "near k = (0.5, −0.25, 0.45)", "distance_to_the_next_valence_band_eV": 0.0}, "structure": {"cell": {"a": 5.287, "c": 9.955}, "sites": [["Ca", "2b", 0, 0, 0], ["Ta", "2c", "1/3", "2/3", 0.25], ["Sb", "2d", "2/3", "1/3", 0.25], ["O", "12i", -0.001, 0.3705, 0.1413]], "relaxed_in": "r²SCAN", "starting_structure": "a calculated one from the Alexandria database"}, "ground_state": {"method": "r²SCAN", "program": "dft", "energy_above_hull_meV_per_atom": 63, "magnetic_order": "none"}, "run_times": {"this_property": ["r²SCAN single point with band energies, 2 runs (18 atoms, 48 k-points): 9 s (bands at 1 k-point) and 19 s (bands at 40 k-points) on 4 vCPUs (AMD EPYC).", "r²SCAN single point with band energies, 4 runs (18 atoms, 48 k-points): from 16 s (bands at 149 k-points) to 32 s (bands at 320 k-points) on 16 vCPUs (AMD EPYC), summing to 97 s.", "BoltzTraP2, band interpolation and Boltzmann transport (18 atoms, 8 bands, 394 irreducible k-points): 10 s on 4 vCPUs (AMD EPYC).", "Together these used 28 vCPU-minutes."]}}